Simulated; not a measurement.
{"material": "amorphous Si₉₁O₉ at 2.358 g/cm³", "family": "covalent amorphous films", "design": {"base": "Si", "second": "O", "second_percent": 9, "third": null, "third_percent": 0, "fourth": null, "fourth_percent": 0, "packing": 100}, "nominal_atomic_percent": {"O": 9.0, "Si": 91.0}, "method": "Learned potentials (NEPs) cooled 6 melts of about 100 atoms (starting temperature 2200 to 2700 K) at 4.1 to 19 K/ps, at the design's density. Of several coolings of each, the amorphous one of lowest energy was annealed by the learned potential PET-MAD. The amorphous ones were 6 from NEP89. r²SCAN+rVV10 then relaxed each glass's atoms at 0 K. Springs hindered gas molecules from forming while it was hot, and where there is Si they also hinder any O from bonding to C or H. The density is an input. So fast a quench leaves far more dangling bonds than a real film has, and the composition may really crystallise or unmix. VASP then calculated the cells in r²SCAN+rVV10 at one k-point, without spin. A cell counts as relaxed if no force is over 0.15 eV/Å. A learned potential proposes how the ions follow a strain or a field, and directions in which it slides are pinned. That can leave one cell's modulus a fifth too high. The moduli are Voigt's averages, an upper bound. Neighbours are counted within 0.4 Å of the sum of their covalent radii but not across four-membered rings, and their means are over the atoms other than hydrogen. The mean bond length averages each kind of bond's median, and leaves out bonds to hydrogen. The formation energy is from the elements' crystals and molecules, whose runs had their own cutoff and k-meshes, with no correction. The electrons' responses are plain r²SCAN's. The spectrum is of independent electrons on a finer mesh, with the empty bands raised by HSE06's shift. The index is at 633 nm, from ε∞ in a finite field, with that spectrum's dispersion. A defect's absorption can pull a cell's index below √ε∞.", "check_against_measurements": {"summary": "Against measurements on deposited films, at their measured densities, this method's mean error, and its root-mean-square error in a change, were: Young's modulus 15% high and 31% (9 cases, and 4 with no value); index 31% high and 76% (10 cases, and 7 with no value); dielectric constant κ 4% low and 23% (13 cases, and 1 with no value). Over amorphous materials of all sorts, they were 1% high and 2% for 50 bond lengths, and 1% high and 13% for 53 coordination numbers. The index did no better than predicting no change. No formation energy or thermal conductivity was compared.", "properties": {"Young's modulus": {"bar": "missed, with an error in a change of 31%, against a bar of 22% and 143% for predicting no change", "least_change_taken_as_resolved": "37%"}, "dielectric constant κ": {"bar": "missed, with an error in a change of 23%, against a bar of 15% and 40% for predicting no change", "least_change_taken_as_resolved": "27%"}, "mean bond length": {"bar": "missed, with an error in a change of 2.7% among films, against a bar of 2% and 22% for predicting no change", "least_change_taken_as_resolved": "4%"}, "mean coordination number": {"bar": "missed, with an error in a change of 13% (15% among films), against a bar of 10% and 69% for predicting no change", "least_change_taken_as_resolved": "17%"}}, "failed": {"refractive index": "an error in a change of 76%, against a bar of 3.5% and 18% for predicting no change"}}, "caution": "Some of these results are doubtful; see the notes after them.", "density_g_per_cm3": {"mean": 2.358, "standard_error": 0.0, "cells": 6}, "youngs_modulus_gpa": {"mean": 114.316, "standard_error": 1.323, "cells": 6}, "mean_coordination": {"mean": 3.813, "standard_error": 0.016, "cells": 6}, "mean_bond_length_angstrom": {"mean": 2.283, "standard_error": 0.003, "cells": 6}, "formation_energy_ev_per_atom": {"mean": -0.117, "standard_error": 0.006, "cells": 6}, "pressure_gpa": {"mean": 1.274, "standard_error": 0.209, "cells": 6}, "reuss_lower_bound_on_youngs_modulus_gpa": 112.414, "neighbours": {"O": {"Si": {"number": 2.0, "median_distance_angstrom": 1.637}}, "Si": {"O": {"number": 0.198, "median_distance_angstrom": 1.637}, "Si": {"number": 3.795, "median_distance_angstrom": 2.35}}}, "notes_on_the_results": {"remarks": ["Cell 2 gave no response to a field. Its gap in r²SCAN is under 0.25 eV, which is too narrow for a finite field.", "Cell 3 gave no response to a field. Its gap in r²SCAN is under 0.25 eV, which is too narrow for a finite field.", "Cell 4 gave no response to a field. Its gap in r²SCAN is under 0.25 eV, which is too narrow for a finite field.", "Cell 1's response to a field is kept, but is doubtful. Its gap in r²SCAN is under 0.25 eV on the spectrum's finer mesh, and defect levels often inflate such a cell's ε∞, which here is 14.0.", "HSE06's highest filled and lowest empty levels at Γ, which may be a defect's, lie 0.62, 0.16, 0.24, 0.41 eV apart in the cells. It puts the six levels on each side of the gap 0.34 eV further apart, on average, than r²SCAN does."]}, "run_times": ["melt and quenches on learned NEPs in LAMMPS, and an anneal on PET-MAD-S 1.6, 6 runs (100 atoms): 3,847 to 5,783 s each on 4 vCPUs (AMD EPYC).", "r²SCAN+rVV10 relaxation in VASP, 6 runs (100 atoms): 379 to 1,628 s each on 16 vCPUs (AMD EPYC, Intel Xeon).", "r²SCAN response to a field in VASP (100 atoms): 2,830 s on 16 vCPUs (AMD EPYC).", "r²SCAN+rVV10 force constants in VASP (100 atoms): 1,842 s on 16 vCPUs (AMD EPYC).", "r²SCAN+rVV10 elastic constants in VASP, 6 runs (100 atoms): 946 to 4,156 s each on 16 vCPUs (AMD EPYC, Intel Xeon).", "HSE06 levels in VASP, 4 runs (100 atoms): 113 to 940 s each on 16 vCPUs (AMD EPYC, Intel Xeon).", "r²SCAN optical spectrum in VASP, 4 runs (100 atoms): 580 to 1,280 s each on 16 vCPUs (AMD EPYC, Intel Xeon).", "r²SCAN response to a field in VASP, with no result, 3 runs: 105 to 154 s each on 16 vCPUs (AMD EPYC)."]}